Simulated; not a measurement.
{"formula": "Ca3Ga3TaSi2O14", "space_group": "P321", "property": "the electronic and static permittivities, Born charges and optical vibrations at Γ", "method": {"name": "the dielectric response, starting from the crystal as relaxed in PBE0", "program": "our DFT code", "run_in": "PBE0", "by_quantity": ["birefringence: PBE0, of the electrons alone, at long wavelengths; in size", "refractive index: PBE0, of the electrons alone, at long wavelengths"], "in_general": "Perturbation theory gives the electronic permittivity and, except in most magnets, the Born charges. Where it can't take the ground state's functional, another stands in. Harmonic vibrations give the ions' part. Against measurements, r²SCAN's electronic permittivity was typically 5% off (HSE06's 2%), at worst 31% high or 66% low, and the top frequency 3%. Across 120 crystals, r²SCAN's static permittivity was typically 4% off below 20, and 21% above. Our DFT code gives the electrons' response and force constants. A repeat uses VASP. Our own scripts take slopes where runs give only forces or Berry phases, impose symmetry and sum rules, find the modes, and apply Gonze and Lee's formulas.", "caveats": ["Our DFT code calculated the response to a field and the vibrations at Γ by perturbation theory in PBE0, for the relaxed crystal. The force constants come from a coarser k-mesh than usual, and are corrected by the change that r²SCAN shows between the two. The field's k-mesh was a little too coarse. So the response is corrected by two thirds of the change that r²SCAN shows from that mesh to a converged one, since HSE06's electronic permittivity changed by about that share in our tests."]}, "values": {"electronic_permittivity": 3.12, "static_permittivity": 26.4, "refractive_index": 1.767, "birefringence": 0.057, "lowest_optical_vibration_at_Γ_in_cm⁻¹": 49, "highest_vibration_at_Γ_without_the_longitudinal_shift_in_cm⁻¹": 1007, "highest_vibration_at_Γ_with_the_longitudinal_shift_in_cm⁻¹": 1050}, "structure": {"cell": {"a": 8.129, "c": 4.979}, "sites": [["Ca", "3e", 0.4223, 0, 0], ["Ga", "3f", 0.7436, 0, 0.5], ["Ta", "1a", 0, 0, 0], ["Si", "2d", "1/3", "2/3", 0.5509], ["O", "2d", "1/3", "2/3", 0.231], ["O", "6g", 0.086, 0.2245, 0.2354], ["O", "6g", 0.1551, 0.6773, 0.6889]], "relaxed_in": "PBE0", "starting_structure": "a measured one from the Crystallography Open Database"}, "notes_on_the_results": {"notes": ["Our DFT code calculated the response to a field and the vibrations at Γ by perturbation theory in PBE0, for the relaxed crystal. The force constants come from a coarser k-mesh than usual, and are corrected by the change that r²SCAN shows between the two. The field's k-mesh was a little too coarse. So the response is corrected by two thirds of the change that r²SCAN shows from that mesh to a converged one, since HSE06's electronic permittivity changed by about that share in our tests. Uncorrected, its mean is 3.10.", "Electronic permittivity ε∞, with the ions held: 3.06 in the plane of a and b and 3.26 along c, with a mean of 3.12. Well below the gap and above the vibrations, the mean gives a refractive index of 1.767, and the birefringence is 0.057, with the higher index for a field along c.", "Born charges in e, as means over directions, with their range over an element's sites: Ca +2.48, Ga +2.97, Ta +5.77, Si +3.09, O −2.18 to −1.81.", "Static permittivity, with the ions free and the cell held: 27.2 in the plane of a and b and 24.6 along c, with a mean of 26.4. Of the 23.2 that the ions add to the mean, 11.9 comes from the vibration at 56 cm⁻¹ (kinetic energy 78% Ca and 17% O) and 4.26 from that at 49 cm⁻¹ (75% O and 18% Ca). The polar vibrations' mean frequency, weighted by what each adds and taken over inverse squares, is 63 cm⁻¹.", "Optical vibrations at Γ, without the longitudinal shift, run from 49 to 1007 cm⁻¹, and number 66. The lowest one's kinetic energy is 75% O and 18% Ca, and the highest one's 57% O and 43% Si. With the field that a long polar wave brings, the highest frequency in any direction is 1050 cm⁻¹."]}, "run_times": {"this_calculation": ["Our DFT code, PBE0 DFPT Γ-point phonons with their ground state (23 atoms, 16 k-points): 18 min on 16 vCPUs (AMD EPYC).", "Our DFT code, r²SCAN DFPT Γ-point phonons with their ground state, 2 runs (23 atoms): 2.8 min (16 k-points) and 5.4 min (36 k-points) on 16 vCPUs (AMD EPYC).", "Our DFT code, PBE0 single point (23 atoms, 9 k-points): 47 s on 16 vCPUs (AMD EPYC).", "Our DFT code, PBE0 DFPT permittivity and Born charges with their ground state (23 atoms, 9 k-points): 96 s on 16 vCPUs (AMD EPYC).", "Our DFT code, r²SCAN DFPT permittivity and Born charges with their ground state (23 atoms, 9 k-points): 97 s on 4 vCPUs (Intel Xeon).", "Our DFT code, r²SCAN DFPT permittivity and Born charges with their ground state (23 atoms, 36 k-points, 6×6×6 k-mesh for the field's response in a reduced basis): 2.0 min on 16 vCPUs (AMD EPYC).", "Together these used 8.2 vCPU-hours."]}}